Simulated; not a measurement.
{"formula": "Ti5PdPt2", "space_group": "P-4m2", "property": "electric field gradients and quadrupole couplings", "method": {"name": "r²SCAN", "program": "our DFT code", "known_error": "These runs use's own PAW data, which differ from the ground state's."}, "notes": ["The gradients are for atoms at rest. Vzz is the tensor's principal value of largest size. A coupling is the size of eQVzz/h, for the isotope's tabulated quadrupole moment Q (Stone, IAEA, INDC(NDS)-0833, 2021). A site's number counts its element's sites in the structure's order.", "Spin–orbit coupling is left out, which can move the gradients at and beside Pt. In our tests it moved some heavy elements' by next to nothing, and Bi's in Bi₂Se₃ by over half.", "We haven't compared a gradient at Pt with measurement, so the known error doesn't cover it."], "caution": "Some of these results are doubtful; see the notes after them.", "values": {"sites": {"Ti1": {"Vzz_1e21_V_per_m2": 1.27, "asymmetry": 0.0, "isotope": "49Ti", "quadrupole_coupling_size_MHz": 7.6, "highest_NQR_line_MHz": 1.63}, "Ti2": {"Vzz_1e21_V_per_m2": 2.94, "asymmetry": 0.99, "isotope": "49Ti", "quadrupole_coupling_size_MHz": 17.5, "highest_NQR_line_MHz": 3.36}, "Pd": {"Vzz_1e21_V_per_m2": 15.2, "asymmetry": 0.0, "isotope": "105Pd", "quadrupole_coupling_size_MHz": 243, "highest_NQR_line_MHz": 72.8}, "Pt": {"Vzz_1e21_V_per_m2": 11.9, "asymmetry": 0.7, "Vzz_axis": "at right angles to c"}}}, "structure": {"cell": {"a": 4.976, "c": 5.04}, "sites": [["Ti", "1a", 0, 0, 0], ["Ti", "4k", 0.2555, 0.5, 0.2627], ["Pd", "1d", 0, 0, 0.5], ["Pt", "2g", 0, 0.5, 0.7782]], "relaxed_in": "r²SCAN", "starting_structure": "a guess, made by putting other elements into another crystal's structure, and relaxing or resizing it with learned potentials"}, "ground_state": {"method": "r²SCAN", "program": "our DFT code", "energy_above_hull_meV_per_atom": 0, "magnetic_order": "none"}, "notes_on_the_results": {"notes": ["By Löwdin's projections in our DFT code, Pt's d orbitals hold 8.87 electrons, and dxy + dx²−y² − (dxz + dyz)/2 − dz² is +0.01, with z along the axis of Vzz. These counts move charge from anions to cations, so they compare only between sites with like neighbours, and to about 0.03 electron. A positive imbalance makes Vzz more positive, but uneven p orbitals, which aren't counted, often outweigh it.", "The gradient at Pd and Pt is what is left of large parts that cancel. In our repeats of gradients over 0.3 × 10²¹ V/m² that passed our other checks, our DFT code's and VASP's sizes differed by over a quarter at 3 of 36 sites of Pd.", "At Ti1, Ti2 and Pd, a coarser mesh of k-points may change the gradient by up to a quarter, or by 0.04 × 10²¹ V/m² where it is small.", "Where the asymmetry is near 1, Vzz's sign and axis say little."]}, "run_times": {"this_property": ["Our DFT code, r²SCAN single point with electric field gradients (8 atoms, 3,136 k-points): 2.3 min on 4 vCPUs (Intel Xeon).", "Our DFT code, r²SCAN single point with electric field gradients on a coarser k-mesh as a check (8 atoms, 1,458 k-points): 75 s on 4 vCPUs (Intel Xeon).", "Our DFT code, r²SCAN single point (8 atoms, 686 k-points): 29 s on 4 vCPUs (Intel Xeon).", "Together these used 16 vCPU-minutes."]}}